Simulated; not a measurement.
{"material": "amorphous As₂₇Sb₂₃Se₅₀", "family": "infrared chalcogenide glasses", "design": {"base": "Se", "second": "As", "second_percent": 27, "third": "Sb", "third_percent": 23, "fourth": null, "fourth_percent": 0}, "nominal_atomic_percent": {"As": 27.0, "Sb": 23.0, "Se": 50.0}, "method": "One cell of this glass, which learned potentials quenched from the melt and DFT then relaxed. One cell's values scatter about the glass's. The melts were cooled under a load, which was chosen to bring six trial glasses near their measured densities. So fast a quench leaves more disorder than a real glass has, and the composition may really crystallise or unmix. VASP then calculated the cells in r²SCAN+rVV10 at one k-point, without spin. A cell counts as relaxed if no force is over 0.15 eV/Å. A learned potential proposes how the ions follow a strain or a field, and directions in which it slides are pinned. That can leave one cell's modulus a fifth too high. The moduli are Voigt's averages, an upper bound. Neighbours are counted within 0.4 Å of the sum of their covalent radii but not across four-membered rings, and their means are over the atoms. The mean bond length averages each kind of bond's median. The formation energy is from the elements' crystals and molecules, whose runs had their own cutoff and k-meshes, with no correction. The electrons' responses are plain r²SCAN's. The spectrum is of independent electrons on a finer mesh, with the empty bands raised by HSE06's shift. Tauc's line is fitted where α is 100,000 to 400,000 per cm. The index is at 1550 nm, from that spectrum alone. The index leaves out the defects' absorption, below the Tauc gap or under 0.25 eV in r²SCAN. A nearly gapless cell's index can be a fifth from the others'.", "check_against_measurements": {"summary": "Against measurements on chalcogenide films and glasses, this method's mean error, and its root-mean-square error in a change, were: density 3% low and 4% (32 cases, and 1 with no value); Young's modulus 14% low and 20% (32 cases); index 7% high and 11% (18 cases); dielectric constant κ 4% high and 24% (8 cases, and 2 with no value); Tauc gap 22% low and 29% (27 cases). Over amorphous materials of all sorts, they were 1% high and 2% for 50 bond lengths, and 1% high and 13% for 53 coordination numbers. Between like materials the Tauc gap did no better than predicting no change. There were too few cases to judge dielectric constant κ. No formation energy or thermal conductivity was compared.", "properties": {"density": {"bar": "met", "least_change_taken_as_resolved": "10%"}, "Young's modulus": {"bar": "missed, with an error in a change of 20%, against a bar of 13% and 44% for predicting no change", "least_change_taken_as_resolved": "22%"}, "refractive index": {"bar": "missed, with an error in a change of 11%, against a bar of 3.5% and 22% for predicting no change", "least_change_taken_as_resolved": "13%"}, "mean bond length": {"bar": "missed, with an error in a change of 2.7% among films, against a bar of 2% and 22% for predicting no change", "least_change_taken_as_resolved": "4%"}, "mean coordination number": {"bar": "missed, with an error in a change of 13% (15% among films), against a bar of 10% and 69% for predicting no change", "least_change_taken_as_resolved": "17%"}}, "failed": {"Tauc gap, between like materials": "an error in a change of 29%, against a bar of 9% and 24% for predicting no change"}}, "atoms_in_the_cell": {"As": 27, "Sb": 23, "Se": 50}, "density_g_per_cm3": 4.928, "youngs_modulus_gpa": 16.773, "mean_coordination": 2.56, "mean_bond_length_angstrom": 2.558, "formation_energy_ev_per_atom": -0.09, "static_dielectric_constant": 20.923, "refractive_index": 3.258, "tauc_gap_ev": 1.232, "bulk_modulus_gpa": 16.848, "shear_modulus_gpa": 6.286, "electronic_dielectric_constant": 9.829, "hse06_gap_between_levels_at_gamma_ev": 1.474, "failures": [], "structure_from_the_learned_potential": {"cubic_cell_side_angstrom": 14.329, "positions_angstrom": {"As": [[3.972, 13.895, 7.344], [8.293, 1.734, 9.576], [10.869, 14.018, 7.302], [3.688, 8.925, 3.827], [8.214, 9.472, 9.092], [13.225, 8.189, 5.247], [10.111, 2.797, 6.73], [9.914, 14.165, 9.593], [11.784, 1.379, 10.189], [4.137, 0.215, 4.934], [13.113, 2.626, 4.73], [8.755, 11.427, 0.178], [13.628, 14.002, 10.477], [10.084, 9.314, 6.015], [10.485, 4.405, 3.656], [1.532, 5.204, 4.587], [10.552, 9.83, 8.361], [8.695, 6.622, 13.975], [9.123, 9.154, 11.398], [12.115, 12.106, 10.209], [9.209, 3.435, 1.685], [7.801, 11.097, 12.262], [11.263, 7.137, 6.328], [7.314, 7.702, 12.229], [5.778, 1.887, 13.632], [12.064, 10.465, 5.092], [7.41, 13.482, 0.762]], "Sb": [[7.008, 13.025, 7.263], [11.745, 6.577, 12.419], [2.182, 10.818, 8.714], [4.118, 7.297, 8.306], [1.219, 6.389, 10.897], [7.045, 10.177, 3.328], [1.054, 0.096, 3.521], [12.319, 12.201, 1.596], [4.858, 3.31, 7.497], [4.674, 11.822, 11.198], [0.593, 6.412, 6.853], [4.866, 6.598, 3.034], [1.694, 1.39, 14.229], [4.908, 5.584, 12.286], [0.91, 11.52, 12.45], [4.251, 1.54, 11.179], [4.861, 0.891, 1.648], [8.88, 0.065, 2.876], [1.627, 10.721, 1.448], [7.531, 7.403, 5.875], [12.798, 7.464, 2.71], [1.942, 6.211, 0.374], [13.152, 3.151, 12.993]], "Se": [[7.962, 0.904, 13.544], [3.171, 13.593, 0.335], [11.06, 1.678, 12.439], [13.687, 10.326, 10.722], [0.614, 11.749, 3.575], [10.957, 10.364, 2.933], [2.107, 12.528, 6.736], [0.483, 7.685, 13.098], [11.776, 7.772, 8.663], [2.675, 5.04, 8.269], [12.095, 4.992, 0.163], [1.644, 8.303, 2.516], [8.868, 4.408, 5.423], [14.018, 1.0, 1.522], [6.106, 4.177, 14.195], [9.413, 5.469, 11.936], [13.907, 13.687, 12.891], [10.796, 12.417, 13.782], [7.235, 1.351, 7.407], [9.469, 3.711, 8.846], [5.953, 14.003, 10.572], [9.382, 12.409, 6.296], [4.814, 10.655, 8.844], [12.421, 3.478, 6.887], [3.299, 8.041, 10.728], [2.351, 12.906, 10.505], [5.672, 3.51, 10.419], [4.595, 2.553, 4.965], [12.738, 12.604, 7.9], [6.211, 9.718, 5.758], [10.7, 1.533, 1.683], [6.283, 13.395, 4.762], [7.192, 7.666, 2.575], [6.166, 9.611, 13.267], [4.685, 10.519, 2.306], [2.4, 4.527, 12.392], [13.129, 4.53, 10.856], [14.003, 5.161, 3.048], [2.273, 8.433, 6.773], [13.336, 0.196, 5.109], [3.041, 2.778, 1.702], [1.129, 2.927, 5.304], [10.414, 8.26, 14.221], [4.227, 7.336, 0.033], [5.334, 5.999, 5.679], [13.609, 10.33, 0.295], [7.723, 7.199, 8.519], [3.045, 1.557, 8.335], [10.32, 6.75, 3.22], [7.47, 2.254, 2.936]]}}, "structure_relaxed_by_dft": {"cubic_cell_side_angstrom": 14.351, "positions_angstrom": {"As": [[3.551, 13.861, 7.029], [8.341, 1.531, 9.575], [11.229, 14.053, 7.407], [3.785, 8.869, 3.797], [8.041, 9.527, 9.107], [13.39, 8.417, 5.469], [10.283, 2.724, 6.798], [10.019, 14.007, 9.611], [11.778, 1.294, 10.313], [4.17, 0.531, 4.809], [13.372, 2.524, 4.866], [8.691, 11.431, 0.097], [13.636, 13.914, 10.573], [9.96, 9.419, 5.953], [10.571, 4.403, 3.722], [1.543, 5.306, 4.672], [10.32, 10.105, 8.299], [8.605, 6.663, 14.02], [9.085, 9.21, 11.388], [12.274, 11.889, 10.198], [9.191, 3.442, 1.76], [7.705, 11.15, 12.204], [11.337, 7.396, 6.386], [7.283, 7.737, 12.203], [5.734, 1.853, 13.604], [11.409, 11.266, 5.108], [7.343, 13.465, 0.754]], "Sb": [[6.216, 13.257, 7.373], [11.732, 6.621, 12.6], [2.16, 10.757, 7.966], [4.209, 7.349, 8.525], [1.23, 6.341, 10.942], [6.934, 10.381, 3.346], [1.184, 14.059, 3.534], [12.236, 12.248, 1.416], [5.154, 3.576, 7.765], [4.474, 11.796, 11.073], [0.425, 6.574, 6.823], [5.088, 6.616, 2.919], [1.633, 1.386, 0.06], [4.983, 5.444, 12.287], [1.064, 11.552, 12.374], [4.149, 1.488, 10.924], [4.863, 0.872, 1.621], [8.796, 0.028, 2.928], [1.379, 10.563, 1.428], [7.539, 7.455, 5.848], [12.977, 7.485, 2.968], [2.073, 6.103, 0.396], [13.097, 3.147, 13.182]], "Se": [[7.926, 0.845, 13.563], [3.095, 13.58, 0.433], [11.056, 1.584, 12.579], [13.892, 10.193, 10.745], [0.175, 11.582, 3.476], [10.574, 10.788, 2.889], [2.965, 11.738, 5.739], [0.564, 7.583, 13.218], [11.674, 8.144, 8.725], [2.931, 5.11, 8.452], [11.962, 4.972, 0.296], [1.69, 8.188, 2.562], [9.039, 4.388, 5.555], [14.064, 0.966, 1.781], [6.047, 4.12, 14.296], [9.399, 5.574, 11.965], [13.897, 13.593, 12.959], [10.69, 12.366, 13.607], [7.283, 1.356, 7.39], [9.573, 3.511, 8.952], [5.894, 13.885, 10.391], [9.677, 12.744, 6.056], [4.706, 10.637, 8.732], [12.586, 3.47, 6.961], [3.147, 8.166, 10.77], [2.225, 12.944, 10.402], [5.919, 3.348, 10.638], [4.671, 2.804, 5.195], [12.966, 12.394, 7.912], [6.087, 9.699, 5.711], [10.655, 1.547, 1.714], [6.275, 13.591, 4.642], [7.31, 7.896, 2.507], [6.039, 9.658, 13.123], [4.586, 10.542, 2.256], [2.466, 4.456, 12.392], [13.152, 4.452, 11.016], [14.047, 5.107, 3.133], [2.442, 8.326, 6.745], [13.922, 0.193, 5.517], [3.056, 2.789, 1.76], [1.317, 3.005, 5.402], [10.37, 8.271, 14.302], [4.33, 7.274, 0.041], [5.394, 6.023, 5.624], [13.425, 10.225, 0.243], [7.833, 7.218, 8.483], [3.319, 1.853, 8.453], [10.458, 6.773, 3.354], [7.476, 2.264, 3.059]]}}, "run_times": ["melt and quench on a learned NEP in LAMMPS, and an anneal on PET-MAD-S 1.6, 6 runs (100 atoms): 958 to 1,245 s each on 4 vCPUs (AMD EPYC).", "r²SCAN+rVV10 relaxation in VASP, 6 runs (100 atoms): 857 to 2,923 s each on 16 vCPUs (AMD EPYC, Intel Xeon).", "r²SCAN response to a field in VASP, 3 runs (100 atoms): 1,098 to 2,960 s each on 16 vCPUs (AMD EPYC, Intel Xeon).", "r²SCAN+rVV10 force constants in VASP, 3 runs (100 atoms): 391 to 553 s each on 16 vCPUs (AMD EPYC, Intel Xeon).", "r²SCAN+rVV10 elastic constants in VASP, 6 runs (100 atoms): 851 to 1,194 s each on 16 vCPUs (AMD EPYC, Intel Xeon).", "HSE06 levels in VASP, 4 runs (100 atoms): 156 to 401 s each on 16 vCPUs (AMD EPYC, Intel Xeon).", "r²SCAN optical spectrum in VASP, 4 runs (100 atoms): 402 to 1,083 s each on 16 vCPUs (AMD EPYC).", "r²SCAN response to a field in VASP, with no result: 6,981 s on 16 vCPUs (AMD EPYC)."]}